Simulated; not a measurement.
{"formula": "Ti12Ga3Al", "space_group": "P4/mmm", "property": "Bader charges", "method": {"name": "r²SCAN, with Bader's analysis of the density", "program": "our DFT code", "known_error": "In our tests on over 100 crystals, our DFT code's and VASP's mean charges of an element differed by 0.01 e in the median, and by about 0.3 e at most, in perchlorates, where our DFT code's match a calculation with all the electrons."}, "notes": ["Sites are numbered by element in the order of the structure's list, and are given only where an element's atoms differ by 0.05 e or more.", "A Bader charge is not an oxidation state: in a salt it's usually smaller, and in an alloy it also counts how the atoms share the space.", "Our own script averages the atoms' charges, and gives any maximum of the density on a bond between two like atoms of a non-metal or metalloid to those atoms.", "Electrons between the atoms, as in an electride, count as an atom's unless the density has a maximum there."], "caution": "The crystal's structure or ground state is in some doubt; see the notes after the results.", "values": {"mean_charges_e": {"Ti": 0.54, "Ga": -1.69, "Al": -1.36}, "charges_of_unlike_sites_e": {"Ti1": 0.57, "Ti2": 0.51, "Ti3": 0.55, "Ti4": 0.56, "Ti5": 0.5}, "mean_basin_volumes_Å3": {"Ti": 14.1, "Ga": 23.0, "Al": 22.2}}, "structure": {"cell": {"a": 4.035, "c": 15.999}, "sites": [["Ti", "1a", 0, 0, 0], ["Ti", "1b", 0, 0, 0.5], ["Ti", "2g", 0, 0, 0.2481], ["Ti", "4i", 0, 0.5, 0.1245], ["Ti", "4i", 0, 0.5, 0.3737], ["Ga", "1c", 0.5, 0.5, 0], ["Ga", "2h", 0.5, 0.5, 0.249], ["Al", "1d", 0.5, 0.5, 0.5]], "relaxed_in": "r²SCAN", "starting_structure": "a calculated one from the Alexandria database"}, "ground_state": {"method": "r²SCAN", "program": "our DFT code", "energy_above_hull_meV_per_atom": 15, "magnetic_order": "antiferromagnetic"}, "notes_on_the_results": {"notes": ["The remaining notes are on the crystal's structure and ground state.", "DFT often gives a metal weak moments that the real one lacks, so this one's may not be real."]}, "run_times": {"this_property": ["Our DFT code, r²SCAN single point with Bader charges (16 atoms, 864 k-points, spin-polarised): 2.6 min on 16 vCPUs (AMD EPYC)."]}}